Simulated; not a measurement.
{"formula": "Mg2CdO2(SO4)", "space_group": "P-1", "property": "spin–orbit splittings at the band edges", "method": {"name": "r²SCAN with spin–orbit coupling", "program": "dft", "known_error": "In our tests on 11 semiconductors with no atom heavier than tellurium, r²SCAN's split-off energies were typically 5% under the measured ones (in Carrier and Wei, arXiv:cond-mat/0403409), while its gaps are usually too narrow, and its spin splittings have had only one test against measurement (Sakano et al., arXiv:1205.3005)."}, "notes": ["The bands, and so the gap, were made self-consistent with spin–orbit coupling, with no atom moved.", "The crystal has an inversion, which with time reversal keeps every level twofold, so no band's spins are split.", "The remaining notes are on the crystal's structure and ground state.", "The gap in r²SCAN is typically 20 to 30% too narrow, by our tests."], "structure": {"cell": {"a": 6.454, "b": 6.615, "c": 6.638, "alpha": 75.04, "beta": 61.46, "gamma": 88.6}, "sites": [["Mg", "2i", 0.1699, 0.2163, -0.0001], ["Mg", "2i", 0.3116, 0.6293, 0.5573], ["Cd", "2i", 0.1588, 0.168, 0.5112], ["S", "2i", 0.3074, 0.7157, 0.0375], ["O", "2i", 0.0627, 0.8179, 0.6575], ["O", "2i", 0.1533, 0.8861, 0.033], ["O", "2i", 0.2373, 0.6027, 0.2862], ["O", "2i", 0.2715, 0.5696, 0.919], ["O", "2i", 0.3353, 0.3151, 0.6444], ["O", "2i", 0.4427, 0.189, 0.0925]], "relaxed_in": "r²SCAN", "starting_structure": "a calculated one from the Open Quantum Materials Database"}, "values": {"r²SCAN_gap_without_the_coupling_eV": 3.61, "r²SCAN_gap_with_the_coupling_eV": 3.61, "valence_top_at": "Γ", "conduction_bottom_at": "Γ", "valence_spin_splitting_meV": 0, "valence_spin_splitting_coefficient_α_eV_Å": 0, "conduction_spin_splitting_meV": 0, "conduction_spin_splitting_coefficient_α_eV_Å": 0}, "ground_state": {"method": "r²SCAN", "program": "dft", "energy_above_hull_meV_per_atom": 44, "magnetic_order": "none"}, "notes_on_the_results": {"notes": ["Without the coupling, neither edge is a threefold level that lies clear of the other bands, so no split-off energy is given."]}, "run_times": {"this_property": ["r²SCAN+SOC single point with band energies (20 atoms, 48 k-points, with a search for the band edges over many further k-points): 24 s on 16 vCPUs (Intel Xeon)."]}}